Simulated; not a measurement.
{"formula": "La5YGa6", "space_group": "Cmmm", "property": "relaxed structure and formation energy", "method": {"name": "r²SCAN", "program": "dft", "known_error": "On alloys and other crystals with few anions or none in our tests, it missed measured formation enthalpies by 0.05 eV per atom and volumes by 1.5% on average. Its competing phases and elements may have used any of our builds. Put on one zero, their energies agreed within 0.13 meV per atom in nine of ten, but about one magnetic run in fifty ended in another state."}, "notes": ["The hull is built from a list of measured and predicted phases of these elements, in the same method. Most of those were relaxed by a learned potential and then loosely by DFT, which in a few left the potential's cell as it was.", "In our tests the cohesive energies of 22 transition metals missed by 0.4 eV per atom on average, and a compound carries its elements' errors in proportion.", "The states at the Fermi level are averaged over about 0.1 eV.", "A label such as La1 counts that element's sites, in the structure's order.", "The formation energy is relative to double hcp La, hcp Y (ferromagnetic in r²SCAN, unlike the real metal; the moments lower that metal by about 40 meV per Y atom) and α-Ga.", "Our list of phases has no other structure of this formula, so none was compared."], "structure": {"cell": {"a": 5.279, "b": 15.885, "c": 7.469}, "sites": [["La", "2a", 0, 0, 0], ["La", "4i", 0, 0.3274, 0], ["La", "4j", 0, 0.3338, 0.5], ["Y", "2d", 0, 0, 0.5], ["Ga", "4l", 0, 0.5, 0.2566], ["Ga", "8n", 0, 0.1606, 0.2582]], "relaxed_in": "r²SCAN", "before_relaxation": {"source": "a calculated one from the Alexandria database", "space_group": "Cmmm", "cell": {"a": 5.28, "b": 15.922, "c": 7.471}, "sites": [["La", "2a", 0, 0, 0], ["La", "4i", 0, 0.3279, 0], ["La", "4j", 0, 0.334, 0.5], ["Y", "2d", 0, 0, 0.5], ["Ga", "4l", 0, 0.5, 0.2562], ["Ga", "8n", 0, 0.1609, 0.2586]]}}, "values": {"formation_energy_eV_per_atom": -0.625, "energy_above_hull_meV_per_atom": 78, "cohesive_energy_eV_per_atom": 4.03, "band_gap_eV": 0.0, "states_at_fermi_level_per_eV_per_atom": 0.43, "unenhanced_sommerfeld_coefficient_mJ_per_K2_per_mol_of_atoms": 1.0, "density_g_per_cm3": 6.37, "volume_Å3_per_atom": 26.09, "magnetic_order": "none", "dimensions_of_bonding": 3, "is_polar": false, "nearest_neighbours_Å": {"Y–Ga": 3.13, "La–Ga": 3.2}, "neighbours": {"La1": "8 Ga (4 at 3.20 and 4 at 3.26 Å), 2 Y at 3.73 Å and 4 La at 3.81 Å", "La2": "8 Ga (4 at 3.27, 2 at 3.28 and 2 at 3.34 Å) and 6 La (2 at 3.61, 2 at 3.74 and 2 at 3.81 Å)", "La3": "8 Ga (4 at 3.20, 2 at 3.21 and 2 at 3.29 Å), 2 Y at 3.73 Å and 4 La (2 at 3.74 and 2 at 3.75 Å)", "Y": "8 Ga (4 at 3.13 and 4 at 3.20 Å) and 6 La at 3.73 Å", "Ga1": "2 Y at 3.20 Å and 6 La (2 at 3.21, 2 at 3.26 and 2 at 3.34 Å)", "Ga2": "1 Y at 3.13 Å and 7 La at 3.20 to 3.29 Å"}, "shortest_distances_of_other_pairs_Å": {"Ga–Ga": 3.61}, "lowest_mixture_of_other_formulas": [{"formula": "LaGa", "space_group": "Cmcm", "share_of_atoms": 0.833, "formation_energy_eV_per_atom": -0.69, "structure_is_from": "the Materials Project"}, {"formula": "YGa", "space_group": "Cmcm", "share_of_atoms": 0.167, "formation_energy_eV_per_atom": -0.764, "structure_is_from": "the Materials Project"}], "energy_above_that_mixture_meV_per_atom": 78}, "notes_on_the_results": {"notes": ["DFT reaches this structure both by itself and after a learned potential has taken the relaxation's first steps. No distortion of lower symmetry was looked for, except any that an order of spins or orbitals brings, so the crystal may be unstable against one.", "No lower state came from starting with parallel spins."]}, "run_times": {"relaxation_and_ground_state": ["The learned potential PET-MAD, first guess at the structure, which DFT may not use (12 atoms): 11 s on 4 vCPUs (AMD EPYC).", "r²SCAN single point, 5 runs (12 atoms): from 13 s (120 k-points, light settings) to 30 s (120 k-points, spin-polarised, light settings) on 4 vCPUs (AMD EPYC), summing to 2.1 min.", "r²SCAN single point (12 atoms, 320 k-points): 14 s on 16 vCPUs (AMD EPYC).", "r²SCAN relaxation (12 atoms, 144 k-points, 6 steps): 16 s on 16 vCPUs (AMD EPYC).", "r²SCAN relaxation (12 atoms, 48 k-points, 4 steps): 20 s on 4 vCPUs (AMD EPYC).", "r²SCAN single point with band energies (12 atoms, 144 k-points, bands at 134 k-points): 19 s on 16 vCPUs (AMD EPYC).", "Together these used 23 vCPU-minutes."]}}